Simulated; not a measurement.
{"compound": "Ru(C5H7O3)3", "formula": "C15H21O9Ru", "g_per_mol": 446.4, "ligands_with_charges_guessed_from_their_bond_lengths": {"C5H7O3": "COC(=O)C=C(C)[O-], bound by 2 O in the start"}, "crystal": "This packing is hypothetical. The start is the measured structure of Al(C5H7O3)3 (at 293 K, Neelgund et al., 2009, doi:10.1107/S1600536809049812; COD 2224525), with its Al replaced by Ru. A real crystal of the compound, if there is one, may pack or join in another way, which would probably make it less volatile. As it's used here, it's in P-1 and is made of molecules, with 2 C15H21O9Ru in a primitive cell.", "method": "Plane-wave PAW DFT in VASP 6.6.1, at 520 eV, without spin–orbit coupling. rev-vdW-DF2 relaxed the crystal, with its cell and in its starting symmetry unless a mode at Γ proved clearly unstable, and the free molecule. r²SCAN-D4, r²SCAN+rVV10 and, in all but the dearest crystals, PBE0-D4 are single points on those structures. The compound is taken to stay this crystal and to evaporate whole: melting, other crystal forms, the loss of a ligand and decomposition weren't calculated, so a value doesn't show that it can be sublimed. Each molecule is in a cube that keeps it over 9 Å from its images, with a dipole correction. The crystal's k-mesh is 3×2×1 for its energies, in a primitive cell of 6.1×10.0×15.0 Å. PBE0's exact exchange is cut off at 7 Å in both phases. No larger or smaller molecule was tried in the vapour. Its vibrations weren't calculated, so it has no vapour pressure, and the crystal's stability is untested.", "known_errors": ["In a check against measurements, rev-vdW-DF2 met our marks for enthalpies and temperatures, but missed our mark for changes between like compounds. They're mostly halides, carbonyls, cyclopentadienyls and β-diketonates, with no amide or alkoxide. Some vibrations, single points and gases' shapes were redone after its first scores.", "On 69 measured crystals the enthalpy's mean error was 13% in rev-vdW-DF2, 13% in r²SCAN-D4, 19% in r²SCAN+rVV10 and 11% in PBE0-D4, with biases of +8%, +3%, +17% and +3%. Part of that is the measurements', as two of one compound differ by 13% on average, in the 39 that have several. In rev-vdW-DF2 the change between 92 like pairs was off by 14 kJ/mol (81% of its mean size), with the right sign in 40 of the 53 changes of 10 kJ/mol or more.", "On 29, the kelvins at which a measured pressure is reached were off by 8%, 12%, 8% and 12%, in that order of methods, and the pressures by a mean 1.0, 1.6, 1.0 and 1.7 powers of ten. For the 16 metal-organics, hypothetical packings included, log10 of the calculated pressure over the measured one averaged +1.2, +1.9, +0.1 and +2.4, and 9 M(acac)3's entropies of sublimation were 12 to 20% too high, which r²SCAN+rVV10's high enthalpies offset.", "Hypothetical packings were off by 24% in 25 enthalpies and 15% in 6 temperatures, in rev-vdW-DF2. The worst temperature, ZrBr4's, was off by -44%.", "A second DFT program, our DFT code, repeated 44 early crystals' static energies on the same structures. It differed by a mean 1.5% in r²SCAN+rVV10, but was always lower in rev-vdW-DF2: by 4 to 7% for compounds with carbon, and by up to 18% for halides.", "In small crystals, 680 eV (six tested) or finer grids (five) moved the static energies by 0.6% at most. Another 3 Å on the least vacuum and the mesh's least repeat (eleven) moved them by up to 0.3%, or 2% in SbI3. A larger cell for the vibrations moved six crystals' entropies by up to 1.6%, and their lowest optical modes by up to 7%, but in 39 whose first cell had forces of over 0.04 eV/Å it moved the entropy by up to 6%, and in 17 of those a low mode by 10 to 58%. ", "For a random 30 early molecules of over 35 atoms, a longer search of the gas's shapes, from another seed, gained at most 0.6 kJ/mol (0.3% of the static energy). "], "spin": {"net_unpaired_electrons": "1", "about": "The lowest that was found in r²SCAN, for the molecule in its starting shape. It's held in both phases, with the crystal's molecules parallel.", "others_in_kJ_per_mol_above_it": {"3": 207}}, "sublimation": [{"change": "Ru(C5H7O3)3, crystal → Ru(C5H7O3)3, gas", "static_energy_kJ_per_mol": {"rev-vdW-DF2": 145.4, "r²SCAN-D4": 136.1, "r²SCAN+rVV10": 153.0, "PBE0-D4": 133.9, "range": "19.1 kJ/mol, 13% of their mean size"}, "enthalpy_at_298_K_kJ_per_mol_guessed_as_2RT_less": {"rev-vdW-DF2": 140.5, "r²SCAN-D4": 131.1, "r²SCAN+rVV10": 148.1, "PBE0-D4": 128.9, "range": "19.2 kJ/mol, 14% of their mean size"}}], "parts_of_the_first_static_energy_kJ_per_mol": {"parting_the_rigid_molecules_in_rev-vdW-DF2": 152.5, "their_relaxing_in_the_gas_in_rev-vdW-DF2": -7.1, "the_D4_term_of_r²SCAN-D4": 81.6, "the_D4_term_of_PBE0-D4": 135.6}, "in_rev-vdW-DF2": {"mean_bonds_Å": {"relaxed_crystal": {"Ru–O": 2.015}, "gas": {"Ru–O": 2.013}}, "crystal": {"density_g_per_cm3": 1.644, "short_contacts_between_molecules_Å": {"O···H": 2.31, "H···H": 2.16, "C···C": 3.42}, "space_group": "P-1", "hall_symbol": "-P 1", "cell_Å_and_degrees": [6.116, 9.999, 14.992, 91.655, 93.417, 99.485], "fractional_sites": "Ru 0.6215 0.3553 0.2619; O 0.0887 0.7134 0.2872; O 0.7869 0.0515 0.4225; O 0.9053 0.1954 0.0472; O 0.8726 0.5120 0.3038; O 0.7761 0.2202 0.3268; O 0.8013 0.3264 0.1562; O 0.4611 0.4793 0.1904; O 0.4546 0.3882 0.3687; O 0.3787 0.2010 0.2261; C 0.9017 0.6236 0.2647; C 0.6922 0.1569 0.3930; C 0.7615 0.2153 0.1095; C 0.7568 0.6703 0.1992; C 0.5154 0.1869 0.4419; C 0.5795 0.1086 0.1131; C 0.5513 0.5996 0.1672; C 0.4119 0.3003 0.4300; C 0.4003 0.1075 0.1667; C 0.2468 0.6704 0.3518; C 0.9511 0.0072 0.3674; C 0.0967 0.3010 0.0416; C 0.4094 0.6614 0.0998; C 0.2436 0.3323 0.4930; C 0.2102 0.9904 0.1582; H 0.8121 0.7710 0.1746; H 0.4650 0.1200 0.4958; H 0.5771 0.0223 0.0667; H 0.3950 0.7491 0.3521; H 0.2844 0.5706 0.3319; H 0.1803 0.6662 0.4185; H 0.8662 0.9516 0.3073; H 0.0338 0.9398 0.4093; H 0.0717 0.0934 0.3479; H 0.2103 0.2547 0.0014; H 0.1741 0.3337 0.1082; H 0.0466 0.3883 0.0074; H 0.2410 0.6565 0.1231; H 0.3937 0.6022 0.0356; H 0.4785 0.7674 0.0880; H 0.1004 0.3606 0.4543; H 0.3164 0.4198 0.5380; H 0.1879 0.2457 0.5344; H 0.2298 0.9186 0.2114; H 0.1996 0.9354 0.0932; H 0.0537 0.0285 0.1669"}, "gas": {"Ru(C5H7O3)3": {"search": "The learned potential OrbMol-v2 relaxed 32 shaken starts, with any groups turned, and no other isomer tried. DFT relaxed the shape that it has in the crystal's start, and the potential's lowest. They ended within 0.3 kJ/mol.", "ligand_atoms_at_bonding_distance": "Ru has 6 O", "dipole_D_in_r²SCAN": 2.35, "structure_Å": "Ru -0.132 0.063 0.301; O 3.269 -2.132 1.356; O -2.748 -2.165 -2.035; O 1.788 2.011 -2.840; O 1.237 -1.407 0.723; O -0.995 -1.108 -1.101; O 1.159 0.703 -1.121; O 0.706 1.315 1.594; O -1.355 -0.636 1.726; O -1.509 1.447 -0.090; C 2.341 -1.145 1.286; C -2.167 -1.599 -0.947; C 0.867 1.668 -1.902; C 2.735 0.070 1.903; C -2.926 -1.657 0.234; C -0.310 2.446 -1.921; C 1.922 1.186 2.047; C -2.483 -1.217 1.486; C -1.393 2.312 -1.051; C 2.903 -3.388 0.749; C -2.003 -2.089 -3.268; C 3.006 1.241 -2.843; C 2.412 2.388 2.809; C -3.338 -1.439 2.706; C -2.576 3.236 -1.179; H 3.728 0.084 2.350; H -3.897 -2.144 0.163; H -0.351 3.227 -2.679; H 3.782 -4.030 0.870; H 2.665 -3.247 -0.315; H 2.031 -3.823 1.257; H -1.801 -1.042 -3.535; H -2.645 -2.563 -4.018; H -1.049 -2.628 -3.179; H 3.612 1.669 -3.648; H 2.795 0.180 -3.039; H 3.525 1.330 -1.877; H 1.748 2.574 3.667; H 2.360 3.278 2.162; H 3.440 2.258 3.168; H -3.589 -0.467 3.158; H -2.767 -2.007 3.457; H -4.263 -1.979 2.470; H -3.490 2.643 -1.339; H -2.457 3.949 -2.004; H -2.711 3.790 -0.237"}}}, "run_times": ["r²SCAN single point on a molecule, to choose its spin, in VASP, 2 runs (46 atoms): 183 to 184 s each on 16 vCPUs (AMD EPYC, Intel Xeon).", "rev-vdW-DF2 relaxation of a crystal and its cell in VASP (92 atoms): 3,301 s on 16 vCPUs (AMD EPYC).", "single points on a crystal, up to r²SCAN+rVV10, in VASP (92 atoms): 1,031 s on 16 vCPUs (AMD EPYC).", "single points on a crystal, up to PBE0, in VASP (92 atoms): 5,208 s on 32 vCPUs (AMD EPYC).", "rev-vdW-DF2 single point on a molecule in its crystal's shape, in VASP (46 atoms): 274 s on 16 vCPUs (AMD EPYC).", "a search of a molecule's shapes, with the learned potential OrbMol-v2 (46 atoms): 215 s on 8 vCPUs (AMD EPYC).", "rev-vdW-DF2 relaxation of a molecule in VASP, 2 runs (46 atoms): 1,335 to 3,363 s each on 16 vCPUs (Intel Xeon).", "single points on a molecule, up to r²SCAN+rVV10, in VASP (46 atoms): 1,397 s on 16 vCPUs (Intel Xeon).", "single points on a molecule, up to PBE0, in VASP (46 atoms): 1,231 s on 16 vCPUs (Intel Xeon)."]}